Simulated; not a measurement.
{"formula": "BaLaFeTiO6", "space_group": "F-43m", "property": "magnetic ground state among collinear orders", "method": {"name": "r²SCAN+U (U = 2.5 eV on Fe and 1.4 eV on Ti)", "program": "dft", "known_error": "On oxides and halides with a U in our tests, it told rightly whether a magnet has a net moment or is an antiferromagnet in 158 of 184, missed measured ordered moments by 0.3 μB on average, and gave an order to 10 of 11 that really have none. Its competing phases and elements may have used one too. Put on one zero, their energies agreed within 0.13 meV per atom in nine of ten, but about one magnetic run in fifty ended in another state."}, "notes": ["The moments are spins alone, and a site's is that within a sphere whose radius is about 0.4 of its atom's shortest bond.", "In our tests on oxides, the gap in r²SCAN with a U missed measured ones by 0.5 eV on average, and was about as often too wide as too narrow."], "caution": "Some of these results are doubtful; see the notes after them.", "values": {"magnetic_order": "antiferromagnetic", "kind_of_order_is_decided_in_this_method": true, "net_moment_μB_per_formula_unit": 0.0, "site_moments_μB": {"Fe": [3.99, -3.99], "O": [0.09, -0.09]}, "list_of_orders": [{"order": "the ground state's order (spins opposed in half of the Fe–Fe pairs at 5.61 Å)", "energy_meV_per_magnetic_atom": -20}, {"order": "spins opposed in 2/3 of the Fe–Fe pairs at 5.61 Å", "energy_meV_per_magnetic_atom": -3.6}, {"order": "parallel spins", "energy_meV_per_magnetic_atom": 0}, {"order": "no moments", "energy_meV_per_magnetic_atom": 2504}]}, "structure": {"cell": {"a": 7.931}, "sites": [["Ba", "4a", 0, 0, 0], ["La", "4b", 0.5, 0.5, 0.5], ["Fe", "4c", 0.25, 0.25, 0.25], ["Ti", "4d", 0.75, 0.75, 0.75], ["O", "24g", 0.5034, 0.25, 0.25]], "relaxed_in": "r²SCAN+U (U = 2.5 eV on Fe and 1.4 eV on Ti)", "starting_structure": "a calculated one from the Materials Project"}, "ground_state": {"method": "r²SCAN+U", "program": "dft", "energy_above_hull_meV_per_atom": 51}, "notes_on_the_results": {"notes": ["By their coarse meshes of k-points, the list's energies can be several meV off.", "Spins are opposed in half of the Fe–Fe pairs at 5.61 Å and in all at 7.93 Å. The spins form alternating (111) layers, 4.6 Å apart.", "This is the lowest state found from four collinear starts. The list's distances and energies, per Fe, are from rougher runs with fewer k-points, on the structure relaxed from parallel spins. With the full k-points, and relaxed only where that promised a gain, this state lies 20 meV per Fe below parallel spins. Relaxing this order promised next to no gain, so its structure is the one to which the parallel start relaxed. In the list, the state at +2504 is a metal."]}}